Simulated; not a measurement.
{"formula": "Be3N2", "space_group": "Ia-3", "property": "large polarons", "method": {"name": "r²SCAN, by Fröhlich's model and Feynman's solution of it, from the band masses, the Born charges and the vibrations at Γ", "program": "dft", "known_error": "In our tests on six simple semiconductors and halides, the electrons' coupling lay within 20% of the value that follows from measurements in five (listed by Devreese, arXiv:cond-mat/0004497) and was half of it in CuCl (whose measured phonon we took from memory), and holes, edges of d or f bands and compounds of Pb, Bi or Po weren't tested."}, "notes": ["Masses are in electron masses, at the polar phonons' energy from each band edge, and α is the Fröhlich coupling. The model leaves out short-range forces, which can trap a carrier whatever its α.", "The remaining notes are on the crystal's structure and ground state.", "The gap in r²SCAN is typically 20 to 30% too narrow, by our tests."], "structure": {"cell": {"a": 8.114}, "sites": [["Be", "48e", 0.1043, 0.1361, 0.6302], ["N", "8a", 0, 0, 0], ["N", "24d", 0.271, 0, 0.25]], "relaxed_in": "r²SCAN", "starting_structure": "a measured one from the Crystallography Open Database"}, "values": {"electron_frohlich_coupling": 0.87, "electron_polaron_binding_meV": 114, "electron_polaron_mass_m_e": 0.44, "hole_frohlich_coupling": 1.52, "hole_polaron_binding_meV": 202, "hole_polaron_mass_m_e": 1.6, "mean_longitudinal_polar_phonon_meV": 130}, "ground_state": {"method": "r²SCAN", "program": "dft", "energy_above_hull_meV_per_atom": 0, "magnetic_order": "none"}, "notes_on_the_results": {"notes": ["ε∞ is 4.31 and ε₀ is 10.6, and 1/ε∞ − 1/ε₀, as a mean over directions, is 0.138. The longitudinal polar modes that screen most lie at about 133 meV.", "Electrons, at Γ: the conductivity mass is 0.38, and α uses ⟨√m⟩² = 0.38, over 2 bands. Summed over the polar modes, α is 0.87, and with a mean phonon of 130 meV the length √(ħ/2mω) is 8.8 Å. The polaron is bound by 114 meV, and its mass is 0.44.", "Holes, at Γ: the conductivity mass is 1.2, and α uses ⟨√m⟩² = 1.2, over 3 bands. Summed over the polar modes, α is 1.52, and with a mean phonon of 130 meV the length √(ħ/2mω) is 5.0 Å. That is only a few atomic spacings, so the model's values are rough. The polaron is bound by 202 meV, and its mass is 1.6. The bands' mixing, which is left out, would make the polaron heavier. By direction and band, the masses run from about 0.30 to 4.7 or more, so one mass stands for them only roughly."]}, "run_times": {"this_property": ["r²SCAN DFPT Γ-point phonons, permittivity and Born charges with their ground state (40 atoms, 32 k-points, further k-points of its own for the field's response): 30 s on 16 vCPUs (AMD EPYC).", "r²SCAN single point with band energies (40 atoms, 32 k-points, bands at 56 k-points): 8 s on 16 vCPUs (AMD EPYC).", "Together these used 10 vCPU-minutes."]}}